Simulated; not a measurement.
{"formula": "Pd5Se2", "space_group": "C2/c", "property": "orbital make-up of the electronic states", "method": {"name": "r²SCAN, with Löwdin's projections of the states", "program": "our DFT code", "known_error": "In our tests on 61 crystals, our DFT code and VASP agreed within 0.05 eV on a centre and 1 point on a share nine times in ten, but another choice of orbitals often changes a share by 10 to 60% of itself, and typically moves a centre by 0.1 eV, or by 0.3 for an early metal's d and 0.7 for a metal's p."}, "notes": ["Our DFT code projects the states on free atoms' orbitals, made orthogonal by Löwdin's method, and our own script averages over energy, so counts and shares are approximate.", "A shell's centre is the mean energy of the middle 80% of its filled states, over all its element's atoms, and its marks are the means around their 10% and 90% points. Its count includes its share of the bonds, so a formally empty shell has one too.", "Energies are from the Fermi level, and states are counted down to −12 eV, or −17 for Se 4p. A shell may have gaps between its marks, so its centre is a mean and needn't be a level. Weight in a distant band can pull a mark far out, and the centre too.", "Densities of states are of both spins, and are converged to about 5%, except beside narrow peaks and in dips. Those at the Fermi level are averaged over about 0.1 eV, so beside a steep edge they take in its tail.", "The rest of the states lies in shells that aren't named, such as most elements' outer s, or in no orbital, as between the atoms. Most metals' empty p shells aren't projected on, so their neighbours' counts and shares take in part of that weight.", "These states are calculated without spin–orbit coupling, which would split Se 4p."], "structure": {"cell": {"a": 13.715, "b": 6.074, "c": 5.536, "beta": 94.31}, "sites": [["Pd", "4e", 0, 0.1591, 0.25], ["Pd", "8f", 0.1024, 0.4484, 0.9536], ["Pd", "8f", 0.2198, 0.1538, 0.2577], ["Se", "8f", 0.1155, 0.1726, 0.6312]], "relaxed_in": "r²SCAN", "starting_structure": "a calculated one from the Alexandria database"}, "values": {"filled_shells": {"Pd 4d": {"electrons_per_atom": 9.3, "centre_eV": -2.56, "lower_mark_eV": -4.8, "upper_mark_eV": -0.9}, "Se 4p": {"electrons_per_atom": 4.2, "centre_eV": -5.15, "lower_mark_eV": -6.9, "upper_mark_eV": -0.9}}, "states_at_the_fermi_level_per_eV_per_atom": 0.52, "mean_states_per_eV_per_atom_in_ranges_from_the_fermi_level": {"−1.5 to 0 eV": 1.21, "−0.3 to 0 eV": 0.58, "0 to 0.3 eV": 0.56, "0 to 1.5 eV": 0.39}, "shares_at_the_fermi_level_percent": {"Pd 4d": 61, "Se 4p": 28, "the rest": 11}, "states_at_the_fermi_level_per_eV_per_atom_of_its_element": {"Pd 4d": 0.44, "Se 4p": 0.51}}, "ground_state": {"method": "r²SCAN", "program": "our DFT code", "energy_above_hull_meV_per_atom": 38, "magnetic_order": "none"}, "notes_on_the_results": {"notes": ["Within 1.5 eV of the Fermi level the density of states, per eV and atom and averaged over about 0.1 eV, is highest (2.13) at the lower end of that range. Within 1.5 eV of the Fermi level it is lowest (0.11) at the upper end of that range."]}, "run_times": {"this_property": ["Our DFT code, r²SCAN single point with density of states (14 atoms, 7×7×7 k-mesh, 12×12×12 k-mesh for the density of states): 86 s on 16 vCPUs (AMD EPYC)."]}}